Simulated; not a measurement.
{"formula": "Na3PuO4", "space_group": "Cmmm", "property": "band gap", "method": {"name": "HSE06, without phonons or spin–orbit coupling", "program": "our DFT code", "known_error": "We have no test on such magnets, and in our tests on four magnetic dioxides of actinides HSE06 missed the measured gap by 0.3 eV on average."}, "notes": ["Whether the gap is direct is judged in the zone of the magnetic cell, which is twice as large as the crystal's primitive cell and folds its bands.", "Spin–orbit coupling, which is left out, splits a partly filled f shell, and may change this gap markedly.", "The remaining notes are on the crystal's structure and ground state.", "A partly filled 5f shell has several states in r²SCAN, and a calculation can end in one that is up to 0.1 eV per atom above the lowest, with another gap and another ranking of the magnetic orders.", "r²SCAN puts the filled 5f levels of plutonium too high and the empty ones too low, so the real gap may be much wider than r²SCAN's, as it was by 1.5 to 2 eV in our tests of three dioxides.", "r²SCAN can choose the wrong magnetic order, or give one to a crystal that really has none."], "caution": "The crystal's structure or ground state is in some doubt; see the notes after the results.", "values": {"band_gap_eV": 3.14, "gap_type": "indirect", "least_direct_gap_eV": 3.17, "band_gap_with_spin_orbit_eV": null}, "structure": {"cell": {"a": 6.683, "b": 9.291, "c": 3.43}, "sites": [["Na", "2a", 0, 0, 0], ["Na", "4f", 0.25, 0.25, 0.5], ["Pu", "2b", 0.5, 0, 0], ["O", "4h", 0.2751, 0, 0.5], ["O", "4i", 0, 0.289, 0]], "relaxed_in": "r²SCAN", "starting_structure": "a calculated one from the Alexandria database"}, "ground_state": {"method": "r²SCAN", "program": "our DFT code", "energy_above_hull_meV_per_atom": 8, "band_gap_eV": 1.23, "band_gap_with_spin_orbit_eV": 1.21, "magnetic_order": "antiferromagnetic"}, "repeats": [{"of": "relaxation and ground state", "report": ["Where the record gives no value, any figure that this repeat has for it isn't a value either.", "VASP relaxed Na₃PuO₄ again in r²SCAN, from our DFT code's structure but with its own starting spins, with VASP's own PAW files and energies of the elements. Our DFT code's values are in brackets.", "It has space group Cmmm, with a = 6.669 Å (6.683 Å), b = 9.278 Å (9.291 Å), c = 3.422 Å (3.430 Å), and no atom shifted by more than 0.014 Å within the cell.", "Formation energy: −2.443 eV per atom (−2.408).", "Volume: 13.23 Å³ per atom (13.31).", "Net moment: 0.00 μB per formula unit (0.00).", "Largest site moment: 2.60 μB (2.66).", "In r²SCAN the two codes' formation energies differed by 0.02 to 0.12 eV per atom in over a third of the compounds of Ce and U to Cm that were tested. The cause may lie in their PAW files, or in f electrons that settle in different orbitals, which neither code searches for.", "Magnetism: antiferromagnetic, with no net moment. Spins are opposed in all of the Pu–Pu pairs at 3.42 Å. The moments within atomic spheres, whose radii are about 0.4 of each atom's shortest bond and so grow with it, are Pu ±2.60, O2 ±0.14 μB.", "This is the lowest state found from 11 collinear starts. On the structure relaxed from parallel spins, rougher runs with fewer k-points give the states these energies in meV per Pu, by the share of Pu–Pu pairs that are opposed: this order (all at 3.43 Å, 3/4 at 5.71 Å and 3/10 at 6.66 Å), −32; all at 3.43 Å, half at 5.71 Å and 2/5 at 6.66 Å, −27; all at 3.43 Å, all at 5.71 Å and none at 6.66 Å, −27; all at 3.43 Å, none at 5.71 Å and 4/5 at 6.66 Å, −24; parallel, 0. With each relaxed and with the full k-points, this state lies 41 meV per Pu below parallel spins. The list leaves out further states, from −24 up.", "The fillings of the 5f orbitals in these states weren't compared, so some of the difference between them may not be a coupling of the spins. A test from parallel spins can end in the filling that they have here, and so can't rule that out.", "This order strains the crystal by up to 0.2%, which is averaged out in the structure above.", "VASP gave no result for the bands, so that hasn't been repeated."], "run_times": {"this_calculation": ["The learned potential PET-OMat, finite-difference Hessian to precondition DFT's relaxation, 4 runs: from 8 s (8 atoms) to 14 s (32 atoms) on 4 vCPUs, summing to 42 s."]}}], "notes_on_the_results": {"notes": ["HSE06 with spin–orbit coupling isn't set up here for magnets. The change that the coupling makes in r²SCAN would leave a gap of 3.12 eV, but what it does to this partly filled shell there needn't hold in HSE06.", "The remaining notes are on the crystal's structure and ground state.", "The crystal lies 8 meV per atom above another structure of this formula, in space group Fmmm.", "The ground state's moments on plutonium are the spins alone, without the orbital moments that spin–orbit coupling brings. The real moments on plutonium, and their order, may be quite different, or they may vanish."]}, "run_times": {"this_property": ["Our DFT code, HSE06 single point with band energies, 2 runs (16 atoms, 45 k-points, bands at 7 k-points, spin-polarised): 1.8 to 2.1 min each on 16 vCPUs (AMD EPYC).", "Our DFT code, PBEsol+U single point, 2 runs (16 atoms, 3×3×3 k-mesh, spin-polarised): 7 to 10 s each on 4 vCPUs (Intel Xeon).", "Our DFT code, PBEsol+U search for the lowest filling of the orbitals (16 atoms, 3×3×3 k-mesh, spin-polarised, light settings): 44 s on 4 vCPUs (Intel Xeon).", "Together these used 66 vCPU-minutes."]}}